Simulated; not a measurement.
{"formula": "Sc2Ru5GaSi2", "space_group": "P4/mbm", "property": "Bader charges", "method": {"name": "r²SCAN, with Bader's analysis of the density", "program": "our DFT code", "known_error": "In our tests on over 100 crystals, our DFT code's and VASP's mean charges of an element differed by 0.01 e in the median, and by about 0.3 e at most, in perchlorates, where our DFT code's match a calculation with all the electrons."}, "notes": ["Sites are numbered by element in the order of the structure's list, and are given only where an element's atoms differ by 0.05 e or more.", "A Bader charge is not an oxidation state: in a salt it's usually smaller, and in an alloy it also counts how the atoms share the space.", "Our own script averages the atoms' charges, and gives any maximum of the density on a bond between two like atoms of a non-metal or metalloid to those atoms.", "Electrons between the atoms, as in an electride, count as an atom's unless the density has a maximum there."], "structure": {"cell": {"a": 9.675, "c": 3.159}, "sites": [["Sc", "4g", 0.1715, 0.6715, 0], ["Ru", "2c", 0, 0.5, 0.5], ["Ru", "8j", 0.0692, 0.2038, 0.5], ["Ga", "2a", 0, 0, 0], ["Si", "4g", 0.3703, 0.8703, 0]], "relaxed_in": "r²SCAN", "starting_structure": "a calculated one from the Alexandria database"}, "values": {"mean_charges_e": {"Sc": 1.63, "Ru": -1.0, "Ga": 0.3, "Si": 0.71}, "charges_of_unlike_sites_e": {"Ru1": -1.14, "Ru2": -0.96}, "mean_basin_volumes_Å3": {"Sc": 10.3, "Ru": 19.0, "Ga": 12.7, "Si": 9.8}}, "ground_state": {"method": "r²SCAN", "program": "our DFT code", "energy_above_hull_meV_per_atom": 0, "magnetic_order": "none"}, "run_times": {"this_property": ["Our DFT code, r²SCAN single point with Bader charges (20 atoms, 288 k-points): 43 s on 16 vCPUs (Intel Xeon)."]}}